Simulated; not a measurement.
{"formula": "TiPtGe", "space_group": "F-43m", "property": "phonon spectrum", "method": {"name": "harmonic phonons by finite displacements in r²SCAN", "program": "The DFT code for the forces and phonopy 4.13 for the interpolation, with our own scripts for the force constants and sums", "known_error": "In our tests of r²SCAN on insulators without moments, the highest optical frequency at Γ, without any longitudinal shift, was typically 1.3% from the measured one (91 crystals) and the entropy at 298 K 1.2% (62), with nine in ten within about 6 and 4%, but one soft polar mode was 30% too low."}, "notes": ["The force constants are from frozen waves at 8 distinct wavevectors, on a superlattice that is at least 16 Å across.", "The LO–TO splitting is from Born charges and ε∞ found by perturbation theory with r²SCAN.", "The optical frequencies at Γ are without the shift of the longitudinal modes.", "The sums over the modes are given whether or not the crystal survives to each temperature, and leave out anharmonicity and thermal expansion.", "An instability between the calculated wavevectors could be missed, as could a weak one to a uniform strain.", "The Debye temperature is that of a Debye spectrum with the same mean frequency, and can lie far from the usual one, which rests on the sound waves.", "The dispersion's lines are in the reciprocal axes of the conventional cell, and run from Γ up to the wave that doubles the primitive cell. A point with * is interpolated, which is least sure for the lowest branches, and can make a real mode imaginary. At ζ = 0 the longitudinal modes have their shift for that direction.", "The values leave out spin–orbit coupling.", "The remaining notes are on the crystal's structure and ground state.", "In an intermetallic compound, boride, carbide or silicide of a transition metal, the gap in r²SCAN can be too wide as well as too narrow.", "With spin–orbit coupling a gap in r²SCAN is usually too narrow, so it needn't be nearer the real one than the gap without."], "structure": {"cell": {"a": 5.948}, "sites": [["Ti", "4a", 0, 0, 0], ["Pt", "4c", 0.25, 0.25, 0.25], ["Ge", "4b", 0.5, 0.5, 0.5]], "relaxed_in": "r²SCAN", "starting_structure": "a calculated one from the Materials Project"}, "values": {"has_imaginary_modes": false, "highest_frequency_cm-1": 303, "optical_frequencies_at_gamma_cm-1": [197, 197, 197, 248, 248, 248], "highest_longitudinal_frequency_at_gamma_cm-1": 272, "frequencies_at_zone_boundary_cm-1": {"L": [87, 87, 145, 197, 197, 202, 254, 254, 303], "X": [109, 109, 153, 164, 182, 182, 284, 284, 294]}, "dispersion_cm-1": {"(ζ, 0, 0)": {"ζ = 0": [0, 0, 0, 197, 197, 204, 248, 248, 272], "ζ = 1/4*": [40, 40, 65, 196, 196, 200, 254, 254, 273], "ζ = 1/2": [75, 75, 115, 188, 192, 192, 267, 267, 278], "ζ = 3/4*": [100, 100, 145, 172, 186, 186, 279, 279, 288], "ζ = 1": [109, 109, 153, 164, 182, 182, 284, 284, 294]}, "(ζ, ζ, 0)": {"ζ = 0": [0, 0, 0, 197, 197, 204, 248, 248, 272], "ζ = 1/4*": [42, 56, 93, 193, 199, 202, 246, 260, 282], "ζ = 1/2": [80, 104, 132, 179, 197, 204, 251, 276, 297], "ζ = 3/4*": [103, 120, 137, 165, 187, 197, 271, 280, 301], "ζ = 1": [109, 109, 153, 164, 182, 182, 284, 284, 294]}, "(ζ, ζ, ζ)": {"ζ = 0": [0, 0, 0, 197, 197, 204, 248, 248, 272], "ζ = 1/8*": [29, 29, 62, 197, 197, 203, 249, 249, 278], "ζ = 1/4": [57, 57, 111, 198, 198, 201, 251, 251, 290], "ζ = 3/8*": [79, 79, 137, 197, 197, 201, 254, 254, 300], "ζ = 1/2": [87, 87, 145, 197, 197, 202, 254, 254, 303]}}, "density_of_states": {"bin_width_cm-1": 20, "percent_of_modes": [0, 0, 1, 3, 9, 8, 8, 2, 6, 20, 8, 0, 7, 15, 8, 4]}, "mean_frequency_cm-1": 190, "mean_frequency_by_element_cm-1": {"Ti": 257, "Pt": 127, "Ge": 186}, "debye_temperature_of_the_mean_frequency_K": 365, "widest_gap_cm-1": 39, "branch_groups": [{"branches": 3, "range_cm-1": [0, 153], "kinetic_energy_percent": {"Pt": 82, "Ge": 13}}, {"branches": 3, "range_cm-1": [162, 207], "kinetic_energy_percent": {"Ge": 78, "Pt": 12, "Ti": 10}}, {"branches": 3, "range_cm-1": [246, 303], "kinetic_energy_percent": {"Ti": 85}}], "zero_point_energy_meV_per_atom": 35.4, "vibrational_free_energy_meV_per_atom": {"50 K": 35, "100 K": 32, "200 K": 16, "298 K": -11, "600 K": -134, "1000 K": -358}, "vibrational_entropy_J_per_K_mol_atoms": {"50 K": 2.4, "100 K": 9.0, "200 K": 21.5, "298 K": 30.3, "600 K": 47.0, "1000 K": 59.6}, "isochoric_heat_capacity_J_per_K_mol_atoms": {"50 K": 5.5, "100 K": 14.1, "200 K": 21.1, "298 K": 23.1, "600 K": 24.5, "1000 K": 24.8}, "isochoric_specific_heat_at_298_K_J_per_g_K": 0.219, "mean_on_site_force_constant_N_per_m": {"Ti": 194, "Pt": 217, "Ge": 158}, "rms_displacement_along_one_axis_at_298_K_Å": {"Ti": 0.064, "Pt": 0.063, "Ge": 0.068}, "rms_displacement_along_one_axis_at_0_K_Å": {"Ti": 0.039, "Pt": 0.028, "Ge": 0.037}}, "ground_state": {"method": "r²SCAN", "program": "dft", "energy_above_hull_meV_per_atom": 0, "magnetic_order": "none"}, "notes_on_the_results": {"notes": ["The zone's boundary is listed only where a wave doubles the cell. The softest mode there has 79% of its kinetic energy on Pt and 14% on Ge, and moves the atoms mostly across the wavevector. Pt moves furthest."]}, "run_times": {"this_property": ["r²SCAN single point, 8 runs: from 6 s (3 atoms, 8×8×8 k-mesh) to 28 s (6 atoms, 256 k-points) on 4 vCPUs (AMD EPYC), summing to 2.6 min.", "r²SCAN single point, 16 runs (12 atoms, 128 k-points): 9 to 22 s each on 16 vCPUs (AMD EPYC), summing to 4.3 min.", "r²SCAN DFPT permittivity and Born charges with their ground state (3 atoms, 7×7×7 k-mesh, further k-points of its own for the field's response): 12 s on 4 vCPUs (AMD EPYC).", "phonopy, phonon spectrum and thermal properties from given force constants (3 atoms): 2 s on 4 vCPUs (AMD EPYC).", "phonopy, phonon density of states from given force constants (3 atoms): 3 s on 4 vCPUs (AMD EPYC).", "phonopy, phonon dispersion from given force constants (3 atoms): 2 s on 4 vCPUs (AMD EPYC).", "Together these used 81 vCPU-minutes."]}}